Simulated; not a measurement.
{"property": "capture of carriers at a defect's level", "host": "α-Al₂O₃", "formula": "Al2O3", "space_group": "R-3c", "defect": "Ca on a site of Al next to Si on a site of Al", "symbol": "Ca_Al–Si_Al", "level": "(0/-1)", "method": "Every value is calculated by DFT, and not measured, in our plane-wave PAW DFT code. Each is under its method's name: the screened hybrid HSE06; DD-r²SCAN, which is r²SCAN with a share of 1/ε∞ = 0.322 of unscreened exact exchange; the middle-range hybrid HISS; or plain r²SCAN, whose gap is too narrow. The cell has 190 sites, on r²SCAN's lattice, with one mean-value k-point and smooth cutoffs centred on 510 eV (HSE06 and HISS) and 540 eV (DD-r²SCAN and r²SCAN). Each charge's start came from a search of many sites, shapes and spins in r²SCAN and HSE06, on an earlier build. HSE06 relaxed those starts. To find two states that a downhill path joins, one charge's structure is then given the other charge and relaxed. Each method relaxed both states at those spins, and followed each along the line through the minima, with closed shells kept unpolarised. Lower electronic states were searched for at both minima's structures, and not at the other points. The points take a looser SCF tolerance than the default, which moved a test's energy by under 0.2 meV. Where the carrier leaves its orbital on the defect, the difference of the two curves is extended as a straight line. Levels have Kumagai and Oba's correction (Phys. Rev. B 89, 195205), and count from that method's own band edges. The ions beyond the cell are added, as a second vibration that a point charge displaces, to the relaxation energies, Huang–Rhys factors, light, barriers and cross-sections. Cross-sections follow Alkauskas, Yan and Van de Walle (Phys. Rev. B 90, 075202), on each method's anharmonic curves. All take HSE06's electron–phonon coupling with the bands within 26 meV of the edge, uncorrected for the cell's charge, and a point charge's Sommerfeld factor at HSE06's harmonic mean mass. That analysis is by our own code. There is no spin–orbit coupling, dispersion term, vibrational entropy or narrowing of the gap by vibrations.", "lab_check": {"result": "This kind missed most of the marks that were set before it was compared with measurements. Only its levels passed. The figures are HSE06's, mostly for Si, Ge and GaN, and no gate oxide or silicon nitride was checked.", "levels": "Passed in HSE06 and DD-r²SCAN, and missed in the other two. 55 of 57 were found, and missed by 0.13 eV on average (10% of the gap), and by up to 0.67. DD-r²SCAN's missed by 0.13, HISS's by 0.18 and r²SCAN's by 0.28. Differences within a host missed by 0.14 eV, which is 90% of their mean size, though those over 0.2 eV had the right sign in 93% of pairs. The only three in oxides (Ga₂O₃ and ZnO) were all about 0.4 eV too shallow (34 to 71% of their depth). HSE06's gaps of GaN and AlN are 8% too narrow, and the other hybrids' 5 to 16% too wide. Oxides' gaps may be further off.", "relaxation_energies": "Missed. 20 were too large by 0.17 eV on average (53% of the measured mean), as an offset and not a factor, and the other hybrids' were larger still. In GaN about 0.07 eV of that comes from how the measured ones are defined. Changes within a host were good to 28%, and those over 0.1 eV had the right sign in 96% of pairs. Ten phonon energies were 37% too low, largely as they leave out the ions beyond the cell.", "light": "Missed. All 16 energies were too low, by 0.45 eV on average (17%; DD-r²SCAN's missed by 12% and HISS's by 11%) and by up to 1.3 in ZnO, though changes over 0.2 eV within a host all had the right sign. Ten widths in GaN were within 11% on average, but their order was unreliable.", "cross_sections": "Missed badly. 30 of 44 got a value. The 16 that release under three times their relaxation energy were off by a median factor of 10, and by up to 10⁵. The other 14 were off by a median factor of about 6,000, and by up to 10¹⁰ or more, nearly all too low, as were all 7 at attractive centres.", "barriers": "Missed. The cross-sections' own had a value for only 11, which missed by 0.02 eV on average, or as much as their size. Of the 16 classical barriers on the curves, 8 were under 0.1 eV, and the rest were 0.12 to 2.3 eV. So a high barrier or a small cross-section here doesn't show that the real capture is slow."}, "known_error": "A random sample, of 69 levels of 25 defects, was repeated in HSE06 in a cell about twice as large, at one k-point. In gaps over 2 eV the levels moved by 0.3% of the gap on average, the relaxation energies by 1.5% of their mean and the barriers by 5% of theirs. In narrower gaps those were 1.3%, 7% and 27%, the last mostly in a few cases. Cross-sections typically moved under twofold, but at worst by over 10⁵ (in Ge). By the later, fuller set of those repeats, about one in nine distances between the minima, and one in seven Huang–Rhys factors, moved by 10% or more. Searching 26 crossings in all coordinates changed their barriers by about 20% of their mean, and lowered 5 by over 0.1 eV. In a small cell, VASP's HSE06 repeated 172 sums of the two relaxation energies to 0.3% of their mean in the wider gaps, and to 0.5% in the narrower. In one more it ended in another electronic state, and was 55% higher. A barrier that rests on an extended curve is rough. Searching 61 defects again, with three times the random moves, found a lower state at 7 of their 183 stable charges (4%).", "definitions": "Q is the mass-weighted distance along the straight line from the higher charge's minimum (x = 0) to the lower's (x = 1). A charge's relaxation energy is its energy at the other's structure above its own minimum. Its phonon energy is from the cell's curvature along Q about that minimum, and its Huang–Rhys factor counts the phonons in its relaxation. A barrier on the curves is the least classical energy at which the two states meet, with the carrier at its band's edge. Tunnelling or a crossing off the line can make a real activation energy far lower, and a repulsive centre's field adds to it. Marcus's is (released − λ)²/4λ, for the mean relaxation energy λ, where the two are within twofold. A capture is inverted if it releases more than the final charge's relaxation energy. Light's energies are vertical ones, between the level and that band's edge. They're given where they lie in the gap and both charges keep the carrier on the defect, and don't show that it glows. A width is at half height, for a Gaussian. It takes one vibration along the line for all those in the cell, and so is narrower than they would give wherever soft and stiff ones both take part. A cross-section is for direct capture by many phonons alone, into one final structure, and is the coefficient over √(3kT/m), with the density-of-states mass. It leaves out capture through excited or hydrogen-like states, other vibrations, Auger capture and light, so a real one can be far larger. The carrier is taken to be in its band, though many oxides trap holes by themselves. A host's atom between the sites, with an empty site beside it, has sometimes just swung aside by about 1 Å, with its bonds whole. A small v is a vacancy.", "notes_with_values_in_HSE06_unless_they_name_another_method": ["Some of these results are doubtful; see the notes after them."], "band_gap_eV": {"HSE06": 8.11, "DD-r²SCAN": 10.15, "HISS": 9.45, "r²SCAN": 7.15}, "level_above_valence_band_eV": {"HSE06": 7.99, "DD-r²SCAN": 9.04, "HISS": 8.73, "r²SCAN": 7.09}, "distance_between_the_minima_u½Å": {"HSE06": 2.99, "DD-r²SCAN": 3.29, "HISS": 3.25, "r²SCAN": 2.97}, "longest_move_of_an_atom_Å": {"HSE06": 0.32, "DD-r²SCAN": 0.36, "HISS": 0.36, "r²SCAN": 0.31}, "part_of_each_relaxation_energy_from_ions_beyond_the_cell_eV": 0.39, "states": [{"charge": 0, "net_spin_μB": 0, "structure_in_HSE06": "One Ca lies on a 6-fold site of Al, with 6 O at 2.07 to 2.28 Å. One Si lies on a 6-fold site of Al, with 6 O at 1.69 to 1.90 Å. Those two atoms are 3.20 Å apart.", "relaxation_energy_eV": {"HSE06": 2.9, "DD-r²SCAN": 3.14, "HISS": 3.17, "r²SCAN": 2.81}, "phonon_energy_meV": {"HSE06": 61, "DD-r²SCAN": 60, "HISS": 61, "r²SCAN": 61}, "Huang_Rhys_factor": {"HSE06": 44.0, "DD-r²SCAN": 49.0, "HISS": 49.0, "r²SCAN": 44.0}}, {"charge": -1, "net_spin_μB": 1, "structure_in_HSE06": "One Ca lies on a 6-fold site of Al, with 6 O at 2.06 to 2.29 Å. One Si lies on a 6-fold site of Al, with 3 O at 1.67 to 1.75 Å. Those two atoms are 3.10 Å apart.", "relaxation_is_a_rough_one_from_an_extended_curve_in": "HSE06, DD-r²SCAN, HISS and r²SCAN", "relaxation_energy_eV": {"HSE06": 2.25, "DD-r²SCAN": 3.02, "HISS": 3.01, "r²SCAN": 2.12}, "phonon_energy_meV": {"HSE06": 46, "DD-r²SCAN": 46, "HISS": 46, "r²SCAN": 46}, "Huang_Rhys_factor": {"HSE06": 44.0, "DD-r²SCAN": 61.0, "HISS": 60.0, "r²SCAN": 41.0}}], "electron_capture": {"reaction": "Ca_Al–Si_Al(0) + e⁻ → Ca_Al–Si_Al(-1)", "centre": "neutral", "energy_released_eV": {"HSE06": 0.13, "DD-r²SCAN": 1.11, "HISS": 0.72, "r²SCAN": 0.06}, "barrier_rests_on_an_extended_curve_in": "HSE06, DD-r²SCAN, HISS and r²SCAN", "Marcus's_barrier_eV": {"HSE06": 0.58, "DD-r²SCAN": 0.32, "HISS": 0.46, "r²SCAN": 0.59}, "absorbed_light_that_frees_the_carrier_eV": {"HSE06": 3.02, "DD-r²SCAN": 4.25, "HISS": 3.88, "r²SCAN": 2.87}, "direct_multiphonon_cross_section_at_300_K_cm²": {"HSE06": 4.7e-23, "DD-r²SCAN": 1.2e-18, "HISS": 3.8e-21, "r²SCAN": 2.7e-23}, "its_range_among_the_hybrids_in_decades": 4.4, "in_HSE06": {"coupling_eV_per_u½Å": 0.21, "coupling_taken_at": "Ca_Al–Si_Al(-1)", "Sommerfeld_factor_at_300_K": 1.0, "coefficient_at_300_K_cm³_per_s": 8.9e-16, "cross_section_cm²": {"150 K": "under 1e-24", "450 K": 2.3e-20}, "its_activation_energy_near_300_K_eV": 0.45}}, "hole_capture": {"reaction": "Ca_Al–Si_Al(-1) + h⁺ → Ca_Al–Si_Al(0)", "centre": "attractive", "energy_released_eV": {"HSE06": 7.99, "DD-r²SCAN": 9.04, "HISS": 8.73, "r²SCAN": 7.09}, "barrier_on_the_curves_eV": {"HSE06": "over 2.5", "DD-r²SCAN": "over 2.5", "HISS": "over 2.5", "r²SCAN": "over 2.5"}, "Marcus's_barrier_eV": {"HSE06": "over 2.5", "DD-r²SCAN": "over 2.5", "HISS": "over 2.5", "r²SCAN": 2.17}, "emitted_light_eV": {"HSE06": 5.09, "DD-r²SCAN": 5.9, "HISS": 5.56, "r²SCAN": 4.28}, "its_width_at_0_K_eV": {"HSE06": 0.85, "DD-r²SCAN": 0.84, "HISS": 0.84, "r²SCAN": 0.83}, "doubts_on_the_cross_section": "An attractive centre often captures much faster through its hydrogen-like states.", "direct_multiphonon_cross_section_at_300_K_cm²": {"HSE06": "under 1e-24", "DD-r²SCAN": "under 1e-24", "HISS": "under 1e-24", "r²SCAN": "under 1e-24"}, "in_HSE06": {"coupling_eV_per_u½Å": 0.011, "coupling_taken_at": "Ca_Al–Si_Al(-1)", "Sommerfeld_factor_at_300_K": 15.0}}, "agreement_between_methods": {"the_level_lies": {"in the gap's upper half": "HSE06, DD-r²SCAN, HISS and r²SCAN"}, "the_lower_barrier_on_the_curves_is": {"the electron's": "HSE06, DD-r²SCAN, HISS and r²SCAN"}, "the_electron's_capture_is": {"not inverted": "HSE06, DD-r²SCAN, HISS and r²SCAN"}, "the_hole's_capture_is": {"inverted": "HSE06, DD-r²SCAN, HISS and r²SCAN"}, "range_of_λ_among_the_hybrids_as_percent_of_its_mean": 18}, "atoms_in_HSE06": {"orbital_that_takes_the_carrier": "By Löwdin's projections at x = 0.5 and one k-point, which can make like atoms differ, it has 41% on Si1 (mostly s), 8% on O4 (mostly p), 6% on O5 (mostly p) and 5% on O6 (mostly p), and 7% on the half of the atoms that is furthest from the defect.", "bonds_and_near_distances_that_change_most_Å_from_0_to_-1": ["O5–Si1 1.889 → 2.364", "Si1–O4 1.830 → 2.298", "O6–Si1 1.903 → 2.304", "O3–Al1 2.140 → 1.999", "O1–Al2 2.078 → 1.951", "Al3–O4 1.911 → 1.794"], "columns": "atom | place at x = 0, in Å from the defect's middle | move to x = 1, in Å | moments at x = 0 and 1, in μB | Bader charges likewise", "nearest_atoms": ["Ca1 | 1.22 -0.70 -0.75 | 0.01 -0.03 0.00 | 0.00 0.00 | 1.54 1.53", "Si1 | -1.22 0.70 0.75 | -0.01 0.02 -0.32 | 0.00 0.43 | 3.31 2.50", "O1 | 0.23 1.00 -0.05 | 0.05 0.05 -0.12 | 0.00 0.04 | -1.67 -1.70", "O2 | -2.08 2.00 -0.09 | -0.02 0.05 -0.12 | 0.00 0.04 | -1.71 -1.74", "O3 | -1.88 -0.70 -0.10 | -0.01 -0.05 -0.14 | 0.00 0.06 | -1.71 -1.73", "O4 | -2.60 0.67 1.96 | -0.18 0.04 0.18 | 0.00 0.11 | -1.72 -1.69", "O5 | -0.46 -0.56 1.94 | 0.06 -0.19 0.16 | 0.00 0.09 | -1.71 -1.69", "O6 | -0.50 1.92 2.03 | 0.13 0.11 0.10 | 0.00 0.08 | -1.71 -1.69", "O7 | 3.19 -0.85 -0.12 | 0.01 0.00 0.00 | 0.00 0.00 | -1.68 -1.68", "O8 | 0.11 -2.33 -0.12 | 0.00 -0.01 0.02 | 0.00 0.00 | -1.68 -1.68", "O9 | 1.93 0.65 -2.43 | 0.01 -0.01 0.00 | 0.00 0.00 | -1.69 -1.69", "O10 | 2.02 -2.03 -2.42 | 0.00 0.00 0.00 | 0.00 0.00 | -1.69 -1.69", "O11 | -0.33 -0.76 -2.42 | 0.00 0.01 0.00 | 0.00 0.00 | -1.69 -1.69", "Al1 | -1.15 -2.12 -1.53 | -0.02 0.01 0.02 | 0.00 0.01 | 2.58 2.59", "Al2 | 1.20 2.07 -1.54 | 0.01 0.00 -0.01 | 0.00 0.01 | 2.58 2.58", "Al3 | -3.55 -0.73 2.85 | -0.02 0.01 0.03 | 0.00 0.01 | 2.59 2.59"]}, "curves_in_HSE06": {"columns": "x | Q in u½Å | the cell's energy in eV above its own minimum, of Ca_Al–Si_Al(0) | of Ca_Al–Si_Al(-1). Brackets mark a point that the curve leaves out, as one charge's electrons are changing their state there or before it, and a dash one that wasn't obtained.", "points": ["-0.66 | -1.99 | 2.643 | (3.186)", "-0.51 | -1.54 | 1.437 | (1.991)", "-0.36 | -1.07 | 0.633 | (1.194)", "-0.21 | -0.62 | 0.193 | (0.757)", "0.00 | 0.00 | 0.000 | (0.552)", "0.25 | 0.75 | 0.216 | (0.651)", "0.50 | 1.50 | 0.767 | 0.498", "0.75 | 2.24 | 1.548 | 0.139", "1.00 | 2.99 | 2.501 | 0.000", "1.25 | 3.75 | 3.613 | 0.144", "1.52 | 4.54 | 4.916 | 0.595", "1.80 | 5.39 | 6.457 | 1.394", "2.10 | 6.28 | 8.282 | 2.595"]}, "host_crystal": {"primitive_cell_Å": ["-4.7596 0.0000 0.0000", "2.3798 -4.1219 0.0000", "-2.3798 1.3740 4.3321"], "supercell_matrix": [[-2, -3, -1], [0, 2, -1], [3, 0, -1]], "nearest_image_Å": 12.7, "means_over_directions_in_r²SCAN": {"optical_permittivity": 3.1, "static_permittivity": 10.1, "mean_longitudinal_optical_phonon_meV": 108}, "masses_of_one_band_and_valley_in_HSE06": {"electron": {"density_of_states": 0.38, "harmonic_mean": 0.38}, "hole": {"density_of_states": 2.1, "harmonic_mean": 0.9}}}, "notes_on_the_results": {"notes_with_values_in_HSE06_unless_they_name_another_method": ["This Ca_Al–Si_Al(0) lies 0.06 eV above the lowest that was found at that charge, and so is metastable. The level between the two charges' lowest states is at 8.05 eV from the valence band's edge.", "Ca_Al–Si_Al(-1) is never the lowest charge (a negative U), by at least 0.73 eV: 0 and -2 are equal at 7.32 eV from the valence band's edge."]}, "run_times": ["HSE06 relaxation and search for lower electronic states in our DFT code, 4 runs (190 atoms): 20 to 24 s each on one H100.", "HSE06 in our DFT code: both charges' relaxations, the points of both curves, and the searches for lower electronic states (190 atoms): 181 s on one H100.", "HSE06 relaxation of the perfect supercell, and band edges in the primitive cell, in our DFT code (190 atoms): 22 s on one H200.", "HSE06 electron–phonon couplings with the band edges in our DFT code (190 atoms): 72 s on one H100.", "DD-r²SCAN in our DFT code: both charges' relaxations, the points of both curves, and the searches for lower electronic states (190 atoms): 207 s on one H100.", "DD-r²SCAN relaxation of the perfect supercell, and band edges in the primitive cell, in our DFT code (190 atoms): 14 s on one H200.", "HISS in our DFT code: both charges' relaxations, the points of both curves, and the searches for lower electronic states (190 atoms): 193 s on one H100.", "HISS relaxation of the perfect supercell, and band edges in the primitive cell, in our DFT code (190 atoms): 28 s on one H200.", "r²SCAN in our DFT code: both charges' relaxations, the points of both curves, and the searches for lower electronic states (190 atoms): 692 s on 32 vCPUs (AMD EPYC 9755).", "r²SCAN relaxation of the perfect supercell, and band edges in the primitive cell, in our DFT code (190 atoms): 12 s on 32 vCPUs (AMD EPYC)."]}